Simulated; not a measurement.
{"formula": "TiRh", "space_group": "P4/mmm", "property": "relaxed structure and ground state", "method": {"name": "BEEF-vdW", "program": "VASP 6.6.1", "in_general": "The crystal is relaxed with density functional theory in VASP, a plane-wave PAW code, using BEEF-vdW, a nonlocal van der Waals functional that was trained on molecules, solids and surfaces, with spin. DFT starts from a learned potential's guess (PET-MAD or PET-OMat) where that lies near the starting structure, and from the starting structure too where the guess goes far. A few collinear magnetic orders are tried wherever a moment survives, and the relaxation keeps the starting symmetry unless such an order lowers it. All this is at 0 K, for perfectly ordered crystals, without zero-point energy, spin–orbit coupling or a Hubbard U. VASP gives the energies, forces and stresses, and our own optimiser moves the atoms and the cell, with the stress corrected for the finite cutoff."}, "values": {"volume_Å3_per_atom": 15.11, "density_g_per_cm3": 8.29, "formation_energy_eV_per_atom": -0.727, "band_gap_eV": 0.0, "magnetic_order": "none"}, "structure": {"cell": {"a": 2.976, "c": 3.412}, "sites": [["Ti", "1a", 0, 0, 0], ["Rh", "1d", 0.5, 0.5, 0.5]], "relaxed_in": "BEEF-vdW", "starting_structure": "a calculated one from the Materials Project", "before_relaxation": {"space_group": "P4/mmm", "cell": {"a": 2.941, "c": 3.411}, "sites": [["Ti", "1a", 0, 0, 0], ["Rh", "1d", 0.5, 0.5, 0.5]]}}, "notes_on_the_results": {"notes": ["Relaxed TiRh: space group P4/mmm, 2 atoms in the primitive cell, 15.11 Å³ per atom, 8.29 g/cm³", "Neighbours: Ti has 8 Rh at 2.71 Å and 6 Ti (4 at 2.98 and 2 at 3.41 Å). Rh has 8 Ti at 2.71 Å and 4 Rh at 2.98 Å.", "Formation energy: −0.727 eV per atom, from hcp Ti (space group P6_3/mmc) and fcc Rh (space group Fm-3m).", "Magnetism: no moments. No lower state came from starting with parallel or opposed spins. The first, coarse run had moments, which died in the relaxation.", "Band gap (BEEF-vdW): none, so it is a metal. The density of states at the Fermi level, averaged over about 0.1 eV, is 1.40 per eV per atom."]}, "run_times": {"this_calculation": ["VASP, BEEF-vdW single point, 10 runs (light settings): from 15 s (2 atoms, 1,372 k-points) to 2.1 min (4 atoms, 686 k-points, spin-polarised) on 16 vCPUs, summing to 8.7 min.", "The learned potential PET-OMat, finite-difference Hessian to precondition DFT's relaxation, 3 runs (2 atoms): 7 to 9 s each on 4 vCPUs (AMD EPYC), summing to 24 s.", "VASP, BEEF-vdW relaxation, 3 runs (2 atoms): from 2.3 min (1,452 k-points, spin-polarised, 3 steps) to 2.4 min (3,600 k-points, 4 steps) on 16 vCPUs, summing to 7.0 min.", "VASP, BEEF-vdW single point with band energies (2 atoms, 1,400 k-points, bands at 326 k-points): 49 s on 16 vCPUs (Intel Xeon).", "Together these used 4.4 vCPU-hours."]}}